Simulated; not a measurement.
{"formula": "FeOCl", "space_group": "Pmmn", "property": "magnetocrystalline anisotropy and orbital moments", "method": {"name": "r²SCAN with spin–orbit coupling, in the projected form, by second variation", "program": "dft", "known_error": "On insulators with first-row d³ or high-spin d⁵ ions in our tests, it missed the measured anisotropy by up to 0.35 meV per magnetic atom. On eight of those in the DFT code, second variation missed by up to 0.13 meV, which was half of that crystal's measured value, and gave the wrong sign for one with a tiny anisotropy. r²SCAN has no unique form for spins that can tilt. On 60 random magnets with small cells, in the DFT code but with older PAW data and coarser k-meshes, the spin–orbit part in its multicollinear form, which we trust less, differed from the projected form's by a median of 21%, and had the other sign for 6. In the projected form, second variation came within 10% of self-consistent runs for 56 of the 58 of those that had both."}, "notes": ["These values belong to the calculated collinear order, which may well not be the real one, and another order would have others.", "The anisotropy is for 0 K, and includes the dipolar energy. We haven't tested the orbital moments against measurements.", "The remaining notes are on the crystal's structure and ground state.", "In our tests on oxides, the gap in r²SCAN with a U missed measured ones by 0.5 eV on average, and was about as often too wide as too narrow.", "r²SCAN+U+rVV10 can choose the wrong magnetic order, or give one to a crystal that really has none."], "caution": "The crystal's structure or ground state is in some doubt; see the notes after the results.", "values": {"anisotropy_constant_MJ_per_m3": 0.48, "anisotropy_energy_meV_per_magnetic_atom": 0.15, "easy_axis": "a", "hard_axis": "[0 1 0.30]", "direction_is_clear_of_the_known_error": false, "orbital_moments_μB": {"spins along a": {"Fe": 0.021, "Cl": 0.004}, "spins along [0 1 −0.77]": {"Fe": 0.02, "Cl": 0.004}}}, "structure": {"origin_choice": 2, "cell": {"a": 3.297, "b": 3.779, "c": 7.9}, "sites": [["Fe", "2a", 0.25, 0.25, 0.1155], ["O", "2b", 0.25, 0.75, 0.048], ["Cl", "2b", 0.25, 0.75, 0.668]], "relaxed_in": "r²SCAN+U+rVV10 (U = 2.5 eV on Fe)", "starting_structure": "a measured one from the Crystallography Open Database"}, "ground_state": {"method": "r²SCAN+U+rVV10", "program": "dft", "energy_above_hull_meV_per_atom": 1, "magnetic_order": "antiferromagnetic"}, "notes_on_the_results": {"notes": ["In the calculated order, spins are opposed in half of the Fe–Fe pairs at 3.10 Å and in none at 3.30 Å. The real crystal's pattern can be another.", "Spin–orbit coupling is added to the collinear state by second variation. In r²SCAN the spin moments within atomic spheres are Fe ±3.78, O ±0.19, Cl ±0.20 μB. This calculation leaves out the U, so its moments and gap differ from the ground state's. Without spin–orbit coupling, and on a rough k-mesh, the gap is about 1.3 eV.", "The easiest direction comes out as a. Spins along [0 1 −0.77] cost 0.146 meV per magnetic atom more, and along [0 1 0.30], the hardest, 0.276. The barrier between the first two is K = 0.48 MJ/m³. In our tests on insulators semilocal functionals have missed by as much as this K, so which direction is easiest is in some doubt. The order has less symmetry than the crystal, and these directions are for one of its domains.", "In meV per magnetic atom, the energy along [0 1 −0.77] less that along a is made of +0.114 from spin–orbit coupling in second variation and +0.032 from the dipolar fields between the atoms (without a sample's shape). Half the change in each element's spin–orbit energy is Fe +0.112, O +0.005, Cl −0.004. That splits what two elements cause together equally between them, and would add up to the first part if second order were exact.", "Orbital moments are means over a site's atoms, projected on orthogonalised (Löwdin) atomic orbitals, in second variation, and positive where parallel to the atom's spin.", "The dipolar part is summed over the spin density of the run without spin–orbit coupling. It leaves out each atom's field on itself, taking an atom to be all the points that lie nearest to it. With touching spheres as the atoms, it would be +0.033 meV per magnetic atom, in place of +0.032.", "In its projected form, r²SCAN sees the spin density only along the direction that is being tested, so a tilt of the spins away from that direction has no exchange field.", "The finest k-mesh has 504 points, with a smearing of 0.05 eV. The directions are compared by their free energies at that smearing. The PAW data and the cutoff, of 594 eV, are the defaults of the DFT code.", "The remaining notes are on the crystal's structure and ground state.", "In its magnetic order, a distortion strains the crystal by up to 0.3%, which is averaged out in the structure that is given."]}, "run_times": {"this_property": ["r²SCAN single point (12 atoms, 63 k-points, spin-polarised): 18 s on 4 vCPUs (Intel Xeon).", "NumPy and SciPy, dipolar sum over the spin density: 8 s on 4 vCPUs (Intel Xeon).", "r²SCAN single point with force-theorem magnetic anisotropy, continued from the converged state (12 atoms, 63 k-points, 504-point k-mesh for the non-self-consistent bands, spin-polarised): 3.4 min on 4 vCPUs (Intel Xeon).", "Together these used 15 vCPU-minutes."]}}